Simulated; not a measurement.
{"step": "PtI* → Pt* + I*", "face": "Pt(111)", "about": "Part of a network of reactions for the thermal atomic layer deposition of Pt on itself. The slab was cut from the crystal at rev-vdW-DF2's lattice (a = 3.954 Å), and is 6.8 Å thick, with its lowest 50% of atoms held. In rev-vdW-DF2's tests of this slab with Cl, CO and an adatom, a finer k-mesh than the energies' moved an energy of adsorption by up to 0.02 eV (1.5%), a wider cell (where the site was the same) by 0.03 eV (1.7%), and more held layers by 0.04 eV (2.7%), where the percentages are of those energies' mean size.", "method": "Plane-wave PAW DFT in our DFT code. rev-vdW-DF2 made the structures and vibrations, from starts that learned potentials proposed, and r²SCAN+rVV10, optB88-vdW and RPBE are single points on those structures. optB88-vdW is close kin to rev-vdW-DF2, so their agreement shows little, and RPBE has no dispersion, so it binds large fragments too weakly. A star marks what is adsorbed. Each fragment is alone in its cell on a clean face, where a film that grows is crowded and rough. Energies are electronic, with no zero-point energy unless they say so. The slab is Pt76, with its lowest 38 atoms held, in a cell of 1.29 nm² by 22.5 Å, with a dipole correction. Its k-mesh is 2×2 shifted for structures and 3×3 shifted for energies, which are extrapolated from a Gaussian smearing of 0.2 eV. Each energy had a search for lower electronic states. rev-vdW-DF2's also tested for a magnet, and the other methods have spin only where it found one. Wavenumbers are with the slab held still, so by the reduced mass the stretch of a bond to one of its atoms is too low, by up to about half where that atom is much the lighter. Reactants and products are each at their lowest found, and apart, from runs that aren't among those timed here. Atoms count as bonded within 1.22 times the sum of their covalent radii plus 0.1 Å, and hollows of different stacking aren't told apart.", "search": "The learned potential PET-MAD began 18 scans and 40 guesses with the bonds half made, and refined the lowest, which it also tried at 24 other places. Another learned potential climbed from 32 copies of the lowest tops. DFT tried 3 of the lowest paths, and a lower one may exist. Moves between sites and conformers are taken to be faster than the step. One calculator jumped between all these structures, which is the likely cause of any warning on its trajectory's energy.", "known_errors": ["Against 15 barriers of small molecules on Ru, Rh, Ir and NiAl, derived from measurements (three are those of functionals that match molecular beams, one of them RPBE), the mean absolute error was 0.41 eV (46% of the mean size) in rev-vdW-DF2, 0.50 (55%) in r²SCAN+rVV10, 0.35 (39%) in optB88-vdW and 0.16 (18%) in RPBE. On average rev-vdW-DF2 put the 7 from the gas 0.56 eV (77%) too low, the 5 splittings on the surface 0.29 eV (31%) too low and the 3 recombinations 0.28 eV (22%) too high. In rev-vdW-DF2, 29 differences between them of over 0.2 eV (0.87 on average) were 58% off, and 86% had the right sign. So rev-vdW-DF2 missed our pass mark (0.2 eV and 25%, with differences under 50% off and 85% right in sign). RPBE met it. Trends between faces are barely tested. No measured case had a halogen, a precursor or a large ligand, or was on Mo or a silicide.", "In all 26 whole reactions that were checked against tabulated enthalpies (of metal halides, carbonyls and RuO₄), all four methods put the way from the gaseous precursor to the film too far uphill, by a mean 1.6 to 1.9 eV a molecule (47% to 57% of the mean size). Their spread doesn't show this error, and how it's shared among the steps is unknown.", "A random 162 steps were searched again on PET-MAD alone, about three times as hard and from another seed. In rev-vdW-DF2 its top was over 0.1 eV lower (about 14% of a typical barrier) in 24, and that much higher in 11. Only 10 of the lower ones were converged saddles that lead to the products, and those were at most 0.5 eV lower.", "As a test of the program alone, VASP made r²SCAN+rVV10 single points on the same structures for 1099 steps of smaller fragments without spin. Its barriers differed from our DFT code's by a mean 0.004 eV (0.6% of their mean size), and by at most 0.03."], "outcome": "The top is a saddle that was converged on DFT's forces, with a negative curvature along its mode. DFT relaxations from its two sides gave the structures before and after it. Those could stop at 0.05 eV/Å, so either may be a shelf and no true minimum.", "top_above_the_reactants_eV": {"rev-vdW-DF2": 0.38, "r²SCAN+rVV10": 0.36, "optB88-vdW": 0.42, "RPBE": 0.48, "range": "0.12 eV, 29% of their mean size (0.06 eV without RPBE)"}, "reaction_energy_eV": {"rev-vdW-DF2": 0.11, "r²SCAN+rVV10": 0.01, "optB88-vdW": 0.18, "RPBE": 0.24, "range": "0.23 eV, 170% of their mean size (0.17 eV without RPBE)", "signs": "too near zero to tell"}, "rates": {"about": "By transition-state theory, at kT/h over the highest in free energy of the top and the two sides, with no tunnelling, diffusion or count of equivalent paths. Where two fragments meet, a constant is per site, and is to be multiplied by both coverages. The adsorbate's atoms vibrate harmonically on a rigid slab, with imaginary modes and those under 50 cm⁻¹ raised to that, which understates the entropy of what is loosely bound.", "°C": [200, 300, 400], "forward": {"rev-vdW-DF2_zero_point_change_to_the_top_eV": -0.01, "rev-vdW-DF2_prefactor_over_the_top_at_300_°C_per_s": "1.9e+12", "log10_rate_constant_per_s": {"rev-vdW-DF2": [8.3, 9.0, 9.5], "r²SCAN+rVV10": [8.5, 9.1, 9.6], "optB88-vdW": [7.9, 8.7, 9.2], "RPBE": [7.2, 8.1, 8.7], "range": [1.3, 1.0, 0.9], "range_without_RPBE": [0.6, 0.4, 0.4]}}, "backward": {"rev-vdW-DF2_zero_point_change_to_the_top_eV": -0.01, "rev-vdW-DF2_prefactor_over_the_top_at_300_°C_per_s": "2.4e+12", "log10_rate_constant_per_s": {"rev-vdW-DF2": [9.5, 10.0, 10.4], "r²SCAN+rVV10": [8.6, 9.3, 9.8], "optB88-vdW": [9.9, 10.3, 10.6], "RPBE": [9.9, 10.3, 10.6], "range": [1.3, 1.0, 0.8], "range_without_RPBE": [1.3, 1.0, 0.8]}}}, "in_rev-vdW-DF2": {"apart": {"PtI*": "Pt to 3 Pt; I to 1 Pt", "Pt*": "Pt to 3 Pt", "I*": "I to 3 Pt"}, "along_the_path": {"before": {"eV_against_the_top_on_the_structures_mesh": -0.37, "parting_Pt1–I2_Å": 2.6, "bonded": "Pt to 3 Pt; I to 1 Pt"}, "top": {"eV_against_the_top_on_the_structures_mesh": 0.0, "parting_Pt1–I2_Å": 3.77, "bonded": "Pt to 3 Pt; I to 3 Pt"}, "after": {"eV_against_the_top_on_the_structures_mesh": -0.03, "parting_Pt1–I2_Å": 4.25, "bonded": "Pt to 3 Pt; I to 3 Pt"}}, "at_the_top": {"bonds_to_the_slab_Å": {"Pt1–Pt(s)": [2.56, 2.56, 2.57], "I2–Pt(s)": [2.68, 2.68, 3.11]}, "bader_charge_e": 0.04, "bader_charges_e": {"Pt1": -0.06, "I2": 0.1}, "work_function_eV": {"clean": 5.95, "with_it": 5.38}, "d_band_centre_of_the_bonded_atoms_when_clean_eV": -2.18, "largest_move_of_a_slab_atom_Å": 0.15, "wavenumbers_cm-1": "24i 72 77 82 120 139", "structure_Å": "Pt1 0.00 0.00 1.88; I2 1.01 -3.61 2.25; Pt(s) -0.73 -1.51 -0.05; Pt(s) 1.75 0.27 0.02; Pt(s) -1.03 1.45 0.02; Pt(s) -0.37 -4.29 0.06; Pt(s) 2.28 -5.34 0.01; Pt(s) 2.01 -2.51 0.02"}}, "run_times": ["a search for a fragment's poses with the learned potential PET-MAD (78 atoms): 98 s on 16 vCPUs (AMD EPYC).", "a search for a step's saddles with the learned potential PET-MAD (78 atoms): 500 s on 16 vCPUs (AMD EPYC).", "rev-vdW-DF2 search for a saddle and its ends in our DFT code, with the learned potential PET-MAD choosing the steps (78 atoms): 1,025 s on 16 vCPUs (AMD EPYC).", "rev-vdW-DF2 relaxation of a slab in our DFT code (76 atoms): 85 s on 16 vCPUs (Intel Xeon).", "rev-vdW-DF2 single point on a slab in our DFT code, with a search for lower electronic states, 3 runs (76 to 78 atoms): 46 to 1,220 s each on 16 vCPUs (AMD EPYC, Intel Xeon).", "r²SCAN+rVV10 single point on a slab in our DFT code, with a search for lower electronic states, 2 runs (76 to 78 atoms): 208 to 297 s each on 16 vCPUs (AMD EPYC).", "optB88-vdW single point on a slab in our DFT code, with a search for lower electronic states, 2 runs (76 to 78 atoms): 69 to 71 s each on 16 vCPUs (AMD EPYC).", "RPBE single point on a slab in our DFT code, with a search for lower electronic states, 2 runs (76 to 78 atoms): 78 to 98 s each on 16 vCPUs (AMD EPYC, Intel Xeon).", "searches for saddles and their ends with a learned potential, and not DFT (78 atoms): 11 s on one shared H100.", "rev-vdW-DF2 force constants of an adsorbate by finite differences in our DFT code (78 atoms): 338 s on 16 vCPUs (AMD EPYC)."]}